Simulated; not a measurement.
{"formula": "Sc3AgC", "space_group": "Pm-3m", "property": "plasma frequency and Fermi velocity", "method": {"name": "r²SCAN", "program": "The DFT code and BoltzTraP2 26.3.1", "known_error": "In our tests on 28 metals, its plasma frequencies missed the measured ones by 13% in the median and were mostly too high, most of all in the magnets Fe and FeSn, at 1.7 and 2.6 times the measured."}, "notes": ["BoltzTraP2 interpolated the bands from 110 irreducible k-points. The sums over the Fermi surface are at 300 K, without spin–orbit coupling. The plasma frequency is Drude's, unscreened. All electrons are taken to have one mean free path λ, which isn't calculated. Correlations that make electrons heavier are left out.", "These are the figures of the magnetic order that is given, and can change much with that order."], "caution": "The crystal's structure or ground state is in some doubt; see the notes after the results.", "structure": {"cell": {"a": 4.513}, "sites": [["Sc", "3c", 0, 0.5, 0.5], ["Ag", "1a", 0, 0, 0], ["C", "1b", 0.5, 0.5, 0.5]], "relaxed_in": "r²SCAN", "starting_structure": "a calculated one from the Open Quantum Materials Database"}, "values": {"plasma_frequency_eV": 2.83, "rms_fermi_velocity_1e5_m_per_s": 3.13, "resistivity_times_mean_free_path_1e-16_ohm_m2": 20.8, "spin_polarisation_of_current_percent": -58}, "ground_state": {"method": "r²SCAN", "program": "dft", "energy_above_hull_meV_per_atom": 19, "magnetic_order": "ferromagnetic"}, "notes_on_the_results": {"notes": ["The mean plasma frequency is 1.29 eV for the majority spin and 2.51 eV for the minority spin, which add in squares. In these sums the two spins have 0.25 and 0.32 states per eV and atom, with root-mean-square velocities of 2.15 and 3.71 × 10⁵ m/s. With one relaxation time, the current's spin polarisation is 58%, in favour of the minority spin.", "The remaining notes are on the crystal's structure and ground state.", "The crystal lies 19 meV per atom above another structure of this formula, one from OQMD in space group I4/mcm.", "DFT often gives a metal weak moments that the real one lacks, so this one's may not be real."]}, "run_times": {"this_property": ["r²SCAN single point with band energies, 2 runs (5 atoms, 11×11×11 k-mesh, spin-polarised): 12 s (bands at 44 k-points) and 13 s (bands at 110 k-points) on 4 vCPUs (Intel Xeon).", "r²SCAN single point with band energies (5 atoms, 11×11×11 k-mesh, bands at 320 k-points, spin-polarised): 13 s on 16 vCPUs (Intel Xeon).", "BoltzTraP2, band interpolation and Boltzmann transport, 2 runs (5 atoms, 8 bands): 8 s (44 irreducible k-points) and 8 s (110 irreducible k-points) on 4 vCPUs (AMD EPYC).", "Together these used 6.2 vCPU-minutes."]}}